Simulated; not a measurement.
{"formula": "C16H11BrN2O3", "space_group": "P-1", "property": "refractive index and optical absorption", "method": {"name": "r²SCAN+rVV10 by independent particles, moved to HSE06's gap, without excitons, local fields, phonons or spin–orbit coupling", "program": "dft", "known_error": "In our tests on three crystals of molecules or rare-gas atoms the refractive index was 6 to 9% too high, partly because their relaxed cells are denser than the measured ones."}, "notes": ["Local fields, which are strong in a molecule or a molecular ion, would lower the index most along its bonds, and can halve the birefringence, though they hardly changed a carbonate's.", "The onsets rest on HSE06's gap, which is too narrow in such crystals, and leave out excitons, which lower a real edge and so take back much of that error, or reverse it. In our two tests, that gap lay 0.3 and 0.4 eV above the measured edge of absorption.", "Coordinates of k are in the reciprocal axes of the conventional cell.", "The remaining notes are on the crystal's structure and ground state.", "In a crystal of molecules, the gap in r²SCAN+rVV10 was typically 35 to 45% narrower than by G₀W₀ in our tests."], "structure": {"cell": {"a": 8.518, "b": 9.781, "c": 9.833, "alpha": 112.76, "beta": 108.04, "gamma": 101.73}, "sites": [["C", "2i", 0.0356, 0.1062, 0.2096], ["C", "2i", 0.0525, 0.2611, 0.5865], ["C", "2i", 0.0561, 0.5162, 0.3425], ["C", "2i", 0.0814, 0.8593, 0.152], ["C", "2i", 0.0942, 0.4247, 0.6766], ["C", "2i", 0.0992, 0.2247, 0.9275], ["C", "2i", 0.1064, 0.2763, 0.2832], ["C", "2i", 0.1482, 0.9794, 0.8681], ["C", "2i", 0.1583, 0.0265, 0.2177], ["C", "2i", 0.185, 0.1978, 0.5991], ["C", "2i", 0.2155, 0.1428, 0.9384], ["C", "2i", 0.2712, 0.5244, 0.78], ["C", "2i", 0.3396, 0.1233, 0.2836], ["C", "2i", 0.3616, 0.2977, 0.7008], ["C", "2i", 0.3907, 0.2857, 0.3508], ["C", "2i", 0.4036, 0.4604, 0.7911], ["H", "2i", 0.0854, 0.816, 0.4952], ["H", "2i", 0.1325, 0.5445, 0.2792], ["H", "2i", 0.1483, 0.5715, 0.4715], ["H", "2i", 0.1477, 0.3526, 0.9738], ["H", "2i", 0.1513, 0.0708, 0.5271], ["H", "2i", 0.236, 0.9138, 0.8732], ["H", "2i", 0.3047, 0.6514, 0.8511], ["H", "2i", 0.3576, 0.2076, 0.9986], ["H", "2i", 0.466, 0.2497, 0.7076], ["H", "2i", 0.4585, 0.4627, 0.1297], ["H", "2i", 0.4706, 0.639, 0.5958], ["O", "2i", 0.0129, 0.6537, 0.7237], ["O", "2i", 0.1637, 0.6401, 0.0749], ["O", "2i", 0.292, 0.8221, 0.3303], ["N", "2i", 0.189, 0.768, 0.187], ["N", "2i", 0.2759, 0.3627, 0.3543], ["Br", "2i", 0.4835, 0.9611, 0.7433]], "relaxed_in": "r²SCAN+rVV10", "starting_structure": "a measured one from the Crystallography Open Database"}, "values": {"refractive_index_at_long_wavelengths": 1.88, "electronic_permittivity": 3.52, "refractive_index_at_589_nm": 1.96, "refractive_index_at_589_nm_by_polarisation": {"at 3° from c": 1.6, "nearly perpendicular to the bc plane": 2.07, "at 24° from b": 2.17}, "birefringence_at_long_wavelengths": 0.459, "birefringence_at_589_nm": 0.564, "abbe_number": 11, "onset_of_direct_absorption_at_1_per_μm_eV": 2.92, "onset_above_band_gap_eV": 0.08, "onset_of_direct_absorption_at_10_per_μm_eV": 3.02, "direct_absorption_at_589_nm_per_μm": 0, "efficiency_of_an_ideal_solar_cell_0.5_μm_thick_by_direct_absorption_percent": 5.2}, "ground_state": {"method": "r²SCAN+rVV10", "program": "dft", "energy_above_hull_meV_per_atom": 383, "magnetic_order": "none"}, "notes_on_the_results": {"notes": ["Every transition is moved up by 0.82 eV, which makes the least direct gap 2.88 eV, as in HSE06. The band gap in HSE06 is 2.85 eV, and without phonons nothing is absorbed between the two.", "The transition across r²SCAN+rVV10's least direct gap, at the zone-boundary point k = (0.5, −0.5, 0), is forbidden or nearly so: its Kane energy 2|p|²/m is under 0.01 eV. The first transition at that point whose mean Kane energy is 1 eV or more lies 2.77 eV higher.", "Some polarisation reaches 1 per μm at 2.90 eV, and at 3.68 eV all of them do, a spread of 0.78 eV. The first polarisation lies at 14° from b and the last at 31° from c, 72° apart. In between, the strongest absorption falls back to 0.09 per μm, at 3.46 eV.", "Up to 10 eV, the mean ε₂, smoothed by 0.1 eV, has 5 peaks, of which the lowest in energy and the most prominent are 1.4 at 3.1 eV, 3.9 at 4.5 eV, 6.6 at 6.1 eV and 1.4 at 7.5 eV.", "Sunlight (AM1.5G) offers 2.8 mA/cm² above the band gap of 2.85 eV, of which a film 500 nm thick on a mirror, with no reflection at its front, absorbs 2.2. With only the radiative loss of a perfect absorber with that gap, a film's efficiency would be 5.2%."]}, "run_times": {"this_property": ["HSE06 single point with band energies (66 atoms, 18 k-points, bands at 6 k-points): 46 s on 32 vCPUs (Intel Xeon).", "r²SCAN+rVV10 single point with independent-particle optics (66 atoms, 36 k-points, 271 bands, k·p interpolation between the k-points): 1.7 min on 16 vCPUs (Intel Xeon).", "r²SCAN+rVV10 single point with independent-particle optics (66 atoms, 36 k-points, 1 k-point for the optics, 86 empty bands): 51 s on 16 vCPUs (Intel Xeon).", "Together these used 65 vCPU-minutes."]}}